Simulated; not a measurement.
{"property": "adsorption energy", "adsorbate": "EtSH", "adsorbate_name": "ethanethiol", "adsorbate_formula": "C2H6S", "surface": "bare ZrN(100)", "series": ["Adsorption of EtSH on the bare (100) faces of cubic nitrides and carbides, changing the compound"], "definition": "The energy of the slab with one adsorbate, less those of the relaxed clean slab and the free adsorbate, so that a negative one means binding. It has no zero-point, thermal or spin–orbit term.", "method": "Plane-wave PAW DFT, with a dipole correction and Gaussian smearing of 0.2 eV, extrapolated to none. r²SCAN+rVV10 relaxed the slabs at a cutoff of 570 eV with a shifted 2×2 mesh, and their energies are single points with a Γ-centred 3×3 mesh. rev-vdW-DF2 and vdW-DF2 each relaxed the lowest structure and its references again, with no search of its own (so a looser form may be lower in it) and with the slab scaled to its own lattice, at 510 eV (570 for vdW-DF2). The free adsorbate is in a box, at Γ with 0.01 eV of smearing, relaxed from a conformer that the learned potential OrbMol chose. The DFT code's cutoffs are the middle of a smooth edge, and its single points have its search for lower electronic states. The slab's runs have no spin.", "slab": "The slab was cut from the bulk crystal, with 4 atomic layers. The lowest 2 are held at the bulk's places. Its cell has 52 Zr and 52 N, and one adsorbate on one side, which is 0.73 per nm².", "search": "The learned potential PET-MAD with D3 and another learned potential proposed poses from 240 starts and 48 further moves. DFT took a few steps in 10 trials, and went on to relax 4. The search was for the whole molecule, and didn't look for its reactions, whose products may lie much lower. Starts were put in contact, so a barrier may lie between the gas and a structure here.", "known_errors": "Against 5 measured energies of small molecules on RuO₂, IrO₂ and TiN, r²SCAN+rVV10 failed our check. It missed them by 0.47 eV on average (41% of their mean), mostly binding too strongly. The other methods' errors in the energies were 31% in rev-vdW-DF2, 17% in vdW-DF2 and 36% in RPBE. None of those adsorbates had S. Against the RPA on its own structures, on Cu, Ru, Mo and TiN, r²SCAN+rVV10 bound molecules more strongly by 0.42 eV on average (44%, in 38 cases), and atoms and radicals by 0.45 eV (12%, in 17). rev-vdW-DF2 did so by 21% and 13%. In 70 random cases, two searches that were at least as thorough as this one differed by over 0.05 eV in five (by up to 1.2 eV, or about 50%), and in a sixth only one of them found a minimum with the molecule whole. So a lower structure is missed in a few per cent or more. In 25 cases, 1.3 to 2 times the area moved the energy by 0.02 eV on average (1%), and 0.19 at most. On ten metallic faces two more held layers moved CO's and O's energies by 0.06 eV on average (2%), and by 0.13 at most.", "adsorption_energy_eV": {"r²SCAN+rVV10": -0.96, "rev-vdW-DF2": -0.86, "vdW-DF2": -0.76}, "agreement": "The 3 functionals agree on the sign. They span 0.20 eV, or 21% of r²SCAN+rVV10's value.", "log10_of_the_desorption_rate_per_s": {"about": "Only an estimate, which takes the binding energy for the barrier. Its prefactor of 1e16 per second is assumed, and could be off by two or three powers of ten. Each 0.1 eV of error in the energy is about another, and r²SCAN+rVV10 mostly binds too strongly, so the true rate is probably higher, and may lie outside the range. A reaction may come first.", "150 °C": {"r²SCAN+rVV10": 5, "range_over_the_functionals": [5, 7]}, "300 °C": {"r²SCAN+rVV10": 8, "range_over_the_functionals": [8, 9]}}, "in_r²SCAN+rVV10": {"geometry": {"about": "A bond here is a distance within 0.4 Å of the sum of two covalent radii, or 0.3 Å with H.", "binding": "Its S is bonded to 1 Zr of the surface.", "bonds_to_the_surface": {"adsorbate S (which had bonds to 1 C and 1 H) to surface Zr (which had 5 N among its neighbours)": {"ang": [2.82], "bond_index_ICOBI": [0.33]}}, "height_of_its_lowest_S_over_the_outermost_N_and_Zr_ang": 2.8, "its_most_changed_bonds_free_and_adsorbed_ang": {"S–C": [[1.822, 1.836]], "S–H": [[1.343, 1.353]]}, "angles_free_and_adsorbed_deg": {"at its bonded S": [[96.6], [96.6]]}, "largest_move_in_the_slab_but_for_H_ang": {"Zr": 0.06}, "shortest_distance_to_its_periodic_images_ang": 7.68}, "parts_of_the_energy_eV": {"straining_the_slab": 0.04, "straining_the_adsorbate": 0.04, "joining_the_two_in_those_shapes": -1.04}, "rVV10's_term_within_the_whole_eV": -0.34, "bader_charges_e": {"net_on_the_adsorbate's_atoms": -0.1, "at_its_closest_bonds_before_and_after": {"adsorbate S (which had bonds to 1 C and 1 H)": [0.0, -0.11], "surface Zr (which had 5 N among its neighbours)": [1.99, 2.02]}}, "dipole_of_the_free_adsorbate_debye": 1.72, "work_function_clean_and_covered_eV": [2.29, 2.11], "d_band_centre_of_the_clean_site_from_the_fermi_level_eV": {"Zr": 1.4}, "structure": {"about": "In Å, from the slab's nearest atom, with z along the outward normal.", "cell_ang": [[11.67, 0.0, 0.0], [0.0, 11.67, 0.0], [0.0, 0.0, 28.0]], "adsorbate": ["C -1.77 -1.02 3.31", "C -0.28 -0.74 3.30", "S 0.62 -2.24 2.75", "H -2.33 -0.10 3.49", "H -2.10 -1.46 2.35", "H -2.04 -1.75 4.08", "H -0.04 0.06 2.60", "H 0.08 -0.48 4.30", "H 1.86 -1.70 2.78"], "nearest_atoms_of_the_slab": ["N 0.00 0.00 0.00", "N -1.80 -2.71 0.01", "Zr -2.25 -0.46 -0.13", "Zr 0.45 -2.26 -0.07", "N 2.71 -1.80 0.00", "N -4.49 -0.91 0.01", "Zr -0.45 2.24 -0.13", "N 0.90 -4.51 0.00", "Zr 2.25 0.45 -0.12", "Zr -4.04 -3.15 -0.13"]}}, "as_the_other_functionals_relaxed_it": {"rev-vdW-DF2": {"lattice_longer_by_percent": 0.0, "bond_from_its_S_to_Zr_ang": 2.81}, "vdW-DF2": {"lattice_longer_by_percent": 2.4, "bond_from_its_S_to_Zr_ang": 2.9}}, "orbital_levels_from_the_vacuum_eV": {"about": "An empty level within 1.2 eV of the vacuum is left out.", "r²SCAN+rVV10": {"free_adsorbate": {"highest_filled": -5.78}}}, "runs_below": "They are those on the slab with its adsorbate, and any that ran out of memory. The references' had like inputs, and are left out with their warnings. The first steps were stopped after six on purpose, which the DFT code can call a failure.", "run_times": ["relaxations with a learned potential, and not DFT (113 atoms): 12 s on one shared H100.", "search for poses with the learned potential PET-MAD-S 1.6.0 and D3 (113 atoms): 1,181 s on 16 vCPUs (AMD EPYC).", "r²SCAN+rVV10 first steps from several poses in the DFT code, 3 runs (113 atoms): 597 to 1,208 s each on 8 vCPUs (AMD EPYC).", "r²SCAN+rVV10 relaxation, 4 runs (113 atoms): 116 to 1,082 s each on 8 vCPUs (AMD EPYC, Intel Xeon).", "r²SCAN+rVV10 single point, 3 runs (113 atoms): 552 to 1,024 s each on 16 vCPUs (AMD EPYC, Intel Xeon).", "rev-vdW-DF2 relaxation (113 atoms): 328 s on 8 vCPUs (AMD EPYC).", "rev-vdW-DF2 single point (113 atoms): 162 s on 16 vCPUs (Intel Xeon).", "vdW-DF2 relaxation (113 atoms): 886 s on 8 vCPUs (AMD EPYC).", "vdW-DF2 single point (113 atoms): 104 s on 16 vCPUs (AMD EPYC)."]}